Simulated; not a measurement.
{"series": "β-Hydride elimination from NiPr2 in M(NiPr2)4, in the gas", "what_changes": "the central atom, M", "about": "These values are gathered from the members' own records, and the series may have further members that aren't given here. A pair of members is compared in the methods that have both. The methods disagree on it if two put it in opposite orders, each by more than any stated margin, and it's otherwise too close to tell if one is within that margin. Signs are counted likewise. A percentage is null where the mean size is within the margin. Agreement between methods doesn't show that they're right.", "quantities": [{"quantity": "the reaction's enthalpy at 298 K, in kJ/mol", "methods_and_checks": ["Single points, in Gaussian bases, on PBE0-D3(BJ) structures, with shared vibrational and spin–orbit terms. CCSD(T) is in a triple-zeta basis, with MP2's correction to quadruple zeta. A member may never have been made. The check that follows covers only the members that are marked as within it. On 16 measured enthalpies of reductive elimination (of H2, CH4, SiH4 or a halogen, mostly from groups 13 and 14), ωB97M-V is off by a mean of 11 kJ/mol (3.7%), and passes the marks that were set beforehand."], "members": [{"member": "Ti(NiPr2)4", "ωB97M-V": 112.2, "PBE0-D3(BJ)": 114.2, "r²SCAN-D4": 111.0, "ωB97M(2)": 118.6}, {"member": "Zr(NiPr2)4", "ωB97M-V": 136.9, "PBE0-D3(BJ)": 132.6, "r²SCAN-D4": 122.1, "ωB97M(2)": 133.7}, {"member": "Hf(NiPr2)4", "ωB97M-V": 136.4, "PBE0-D3(BJ)": 134.8, "r²SCAN-D4": 123.2, "ωB97M(2)": 136.3}, {"member": "V(NiPr2)4", "ωB97M-V": 96.1, "PBE0-D3(BJ)": 103.0, "r²SCAN-D4": 95.6, "ωB97M(2)": 103.6}, {"member": "Ge(NiPr2)4", "ωB97M-V": 17.9, "PBE0-D3(BJ)": 12.9, "r²SCAN-D4": 1.0, "ωB97M(2)": 13.4}, {"member": "Sn(NiPr2)4", "ωB97M-V": 29.1, "PBE0-D3(BJ)": 26.9, "r²SCAN-D4": 18.7, "ωB97M(2)": 26.7}], "agreement": {"margin": 4.0, "all methods": {"on_each_member's_sign": {"agree": 5, "disagree": 0, "too_close_to_tell": 1}, "on_each_pair's_order": {"agree": 14, "disagree": 0, "too_close_to_tell": 1}}, "PBE0-D3(BJ) against ωB97M-V": {"on_each_member's_sign": {"agree": 6, "disagree": 0}, "on_each_pair's_order": {"agree": 14, "disagree": 0, "too_close_to_tell": 1}, "mean_difference": -0.7, "mean_absolute_difference_as_percent_of_the_mean_size": 4.2, "mean_absolute_difference_in_changes_between_members_as_percent_of_their_mean_size": 8.5}, "r²SCAN-D4 against ωB97M-V": {"on_each_member's_sign": {"agree": 5, "disagree": 0, "too_close_to_tell": 1}, "on_each_pair's_order": {"agree": 14, "disagree": 0, "too_close_to_tell": 1}, "mean_difference": -9.5, "mean_absolute_difference_as_percent_of_the_mean_size": 10.8, "mean_absolute_difference_in_changes_between_members_as_percent_of_their_mean_size": 13.5}, "ωB97M(2) against ωB97M-V": {"on_each_member's_sign": {"agree": 6, "disagree": 0}, "on_each_pair's_order": {"agree": 14, "disagree": 0, "too_close_to_tell": 1}, "mean_difference": 0.617, "mean_absolute_difference_as_percent_of_the_mean_size": 4.6, "mean_absolute_difference_in_changes_between_members_as_percent_of_their_mean_size": 9.8}}}, {"quantity": "the saddle point's enthalpy over the separate reactants at 298 K, in kJ/mol", "methods_and_checks": ["Single points, in Gaussian bases, on PBE0-D3(BJ) structures, with shared vibrational and spin–orbit terms. CCSD(T) is in a triple-zeta basis, with MP2's correction to quadruple zeta. A member may never have been made. The check that follows covers only the members that are marked as within it. A check on 9 measured activation energies (of β-hydride elimination from alkyls of B, Al and Ga, and of the decay of SiH4, Si2H6 and GeH4) missed its marks, as only 5 gave a saddle in PBE0. With ωB97M-V added for such saddles, 9 of the same cases give one, and ωB97M-V is off by a mean of 10 kJ/mol (6.3%), and most on Si2H6, whose saddle lies under its products. Its changes between like molecules are 83% off, and too few are clear for a verdict."], "members": [{"member": "Ti(NiPr2)4", "ωB97M-V": 194.6, "PBE0-D3(BJ)": 192.2, "r²SCAN-D4": 186.3, "ωB97M(2)": 193.6}, {"member": "Hf(NiPr2)4", "note": "PBE0-D3(BJ) gave no saddle here that could be followed down to both sides, so for this barrier the structures and vibrations of the saddle and the reactants are ωB97M-V's.", "ωB97M-V": 157.0, "PBE0-D3(BJ)": 163.0, "r²SCAN-D4": 152.5, "ωB97M(2)": 159.4}, {"member": "V(NiPr2)4", "ωB97M-V": 202.5, "PBE0-D3(BJ)": 202.0, "r²SCAN-D4": 190.8, "ωB97M(2)": 198.6}, {"member": "Ge(NiPr2)4", "ωB97M-V": 272.9, "PBE0-D3(BJ)": 256.4, "r²SCAN-D4": 239.6, "ωB97M(2)": 270.8}, {"member": "Sn(NiPr2)4", "ωB97M-V": 246.5, "PBE0-D3(BJ)": 235.3, "r²SCAN-D4": 217.2, "ωB97M(2)": 244.8}], "agreement": {"margin": 4.0, "all methods": {"on_each_member's_sign": {"agree": 5, "disagree": 0}, "on_each_pair's_order": {"agree": 10, "disagree": 0}}, "PBE0-D3(BJ) against ωB97M-V": {"on_each_member's_sign": {"agree": 5, "disagree": 0}, "on_each_pair's_order": {"agree": 10, "disagree": 0}, "mean_difference": -4.92, "mean_absolute_difference_as_percent_of_the_mean_size": 3.4, "mean_absolute_difference_in_changes_between_members_as_percent_of_their_mean_size": 19.6}, "r²SCAN-D4 against ωB97M-V": {"on_each_member's_sign": {"agree": 5, "disagree": 0}, "on_each_pair's_order": {"agree": 10, "disagree": 0}, "mean_difference": -17.4, "mean_absolute_difference_as_percent_of_the_mean_size": 8.1, "mean_absolute_difference_in_changes_between_members_as_percent_of_their_mean_size": 27.7}, "ωB97M(2) against ωB97M-V": {"on_each_member's_sign": {"agree": 5, "disagree": 0}, "on_each_pair's_order": {"agree": 10, "disagree": 0}, "mean_difference": -1.26, "mean_absolute_difference_as_percent_of_the_mean_size": 1.0, "mean_absolute_difference_in_changes_between_members_as_percent_of_their_mean_size": 4.8}}}]}